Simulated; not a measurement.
{"formula": "TeSe2", "space_group": "P2_1", "property": "refractive index and optical absorption", "method": {"name": "r²SCAN+rVV10 by independent particles, moved to HSE06's gap, without excitons, local fields, phonons or spin–orbit coupling", "program": "dft", "known_error": "In our tests on 54 crystals with direct gaps over 1.2 eV, it missed the refractive index measured below the gap by 3% on average, while Abbe numbers were about a quarter too high, and absorption near the edge was often only half the measured."}, "notes": ["Local fields would lower the index and the absorption most for light polarised perpendicular to its chains. If p, d or f levels of Te form a band edge, spin–orbit coupling mixes them, which can shrink the spread between polarisations.", "The onsets share the error of HSE06's gap. In our tests on 150 semiconductors to which it gave 1 to 4 eV, HSE06 missed the measured gap by 0.3 eV on average, and was up to about 1 eV too narrow in ionic ones.", "Coordinates of k are in the reciprocal axes of the conventional cell.", "The remaining notes are on the crystal's structure and ground state.", "Without spin–orbit coupling, a narrow gap in r²SCAN+rVV10 of a compound of Sb, Te, Hg or Tl can be too wide as well as too narrow."], "caution": "Some of these results are doubtful; see the notes after them.", "structure": {"cell": {"a": 5.245, "b": 4.15, "c": 8.799, "beta": 102.66}, "sites": [["Te", "2a", 0.0989, 0, 0.2296], ["Se", "2a", 0.2839, 0.8975, 0.8781], ["Se", "2a", 0.489, 0.391, 0.331]], "relaxed_in": "r²SCAN+rVV10", "starting_structure": "a calculated one from the Alexandria database"}, "values": {"refractive_index_at_long_wavelengths": 3.38, "electronic_permittivity": 11.4, "refractive_index_at_589_nm": 4.18, "refractive_index_at_589_nm_by_polarisation": {"at 3° from c": 3.7, "along b": 4.05, "nearly perpendicular to the bc plane": 4.73}, "birefringence_at_long_wavelengths": 0.71, "birefringence_at_589_nm": 1.024, "abbe_number": null, "onset_of_direct_absorption_at_1_per_μm_eV": 1.67, "onset_above_band_gap_eV": 0.31, "onset_of_direct_absorption_at_10_per_μm_eV": 1.91, "direct_absorption_at_589_nm_per_μm": 23, "efficiency_of_an_ideal_solar_cell_0.5_μm_thick_by_direct_absorption_percent": 22.5}, "ground_state": {"method": "r²SCAN+rVV10", "program": "dft", "energy_above_hull_meV_per_atom": 28, "magnetic_order": "none"}, "notes_on_the_results": {"notes": ["Every transition is moved up by 0.43 eV, which makes the least direct gap 1.66 eV, as in HSE06. The band gap in HSE06 is 1.36 eV, and without phonons nothing is absorbed between the two.", "The transition across r²SCAN+rVV10's least direct gap, at a point near k = (0.45, 0.33, 0.3), is allowed: its Kane energy 2|p|²/m is 1.39 eV, as a mean over polarisations.", "Some polarisation reaches 1 per μm at 1.66 eV, and at 1.79 eV all of them do, a spread of 0.13 eV. The first polarisation lies along b and the last at 29° from a, 90° apart.", "Up to 9 eV, the mean ε₂, smoothed, has peaks of 22 at 3.5 eV and 5.0 at 7.2 eV.", "Light of 589 nm lies above the direct gap, so the index there is the real part of a complex one, which we haven't tested and which can change fast with the wavelength. The mean index rises by 0.1909 from 656 to 486 nm, for an Abbe number of 16.5, which doesn't count, since the crystal absorbs at or near those wavelengths.", "Sunlight (AM1.5G) offers 34.4 mA/cm² above the band gap of 1.36 eV, of which a film 500 nm thick on a mirror, with no reflection at its front, absorbs 23.3 by direct transitions. With only the radiative loss of a perfect absorber with that gap, a film's efficiency would be 22.5%.", "Spin–orbit coupling, which is left out, narrows the least direct gap by 0.10 eV, and may move the onsets by as much.", "The remaining notes are on the crystal's structure and ground state.", "The crystal lies 28 meV per atom above another structure of this formula, one from the Materials Project in space group C2."]}, "run_times": {"this_property": ["HSE06 single point with band energies (6 atoms, 80 k-points, bands at 10 k-points): 34 s on 16 vCPUs (AMD EPYC).", "r²SCAN+rVV10 single point with independent-particle optics, 2 runs (6 atoms, 100 k-points): 27 s (1 k-point for the optics, 11 empty bands) and 5.9 min (34 empty bands) on 4 vCPUs (AMD EPYC).", "Together these used 34 vCPU-minutes."]}}